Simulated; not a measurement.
{"formula": "Pd2SnP", "space_group": "Pnma", "property": "plasma frequency and Fermi velocity", "method": {"name": "r²SCAN", "program": "The DFT code and BoltzTraP2 26.3.1", "known_error": "In our tests on 28 metals, its plasma frequencies missed the measured ones by 13% in the median and were mostly too high, most of all in the magnets Fe and FeSn, at 1.7 and 2.6 times the measured."}, "notes": ["BoltzTraP2 interpolated the bands from 2250 irreducible k-points. The sums over the Fermi surface are at 300 K, without spin–orbit coupling. The plasma frequency is Drude's, unscreened. All electrons are taken to have one mean free path λ, which isn't calculated. Correlations that make electrons heavier are left out."], "structure": {"cell": {"a": 13.868, "b": 3.723, "c": 5.506}, "sites": [["Pd", "4c", 0.0801, 0.25, 0.0146], ["Pd", "4c", 0.1223, 0.25, 0.5073], ["Sn", "4c", 0.2953, 0.25, 0.3026], ["P", "4c", 0.4597, 0.25, 0.792]], "relaxed_in": "r²SCAN", "starting_structure": "a calculated one from the Alexandria database"}, "values": {"plasma_frequency_eV": 4.09, "rms_fermi_velocity_1e5_m_per_s": 6.52, "resistivity_times_mean_free_path_1e-16_ohm_m2": 20.0, "lowest_plasma_frequency_eV": 2.76, "highest_plasma_frequency_eV": 5.36, "resistivity_times_mean_free_path_along_best_axis_1e-16_ohm_m2": 12.3, "resistivity_times_mean_free_path_along_worst_axis_1e-16_ohm_m2": 37.9}, "ground_state": {"method": "r²SCAN", "program": "dft", "energy_above_hull_meV_per_atom": 86, "magnetic_order": "none"}, "notes_on_the_results": {"notes": ["The plasma frequency is 5.36 eV along b, 3.73 along a and 2.76 along c, with a root mean square of 4.09. On their own k-mesh, these sums have 0.27 states per eV and atom at the Fermi level.", "The resistivity times λ is 12.3 × 10⁻¹⁶ Ω m² along b, 23.5 along a and 37.9 along c, with a harmonic mean of 20.0."]}, "run_times": {"this_property": ["r²SCAN single point with band energies, 12 runs (16 atoms, 160 k-points): from 16 s (bands at 64 k-points) to 75 s (bands at 750 k-points) on 16 vCPUs (Intel Xeon), summing to 9.9 min.", "BoltzTraP2, band interpolation and Boltzmann transport, 5 runs (16 atoms, 10 bands): from 8 s (64 irreducible k-points) to 33 s (2,250 irreducible k-points) on 4 vCPUs (AMD EPYC), summing to 71 s.", "Together these used 2.7 vCPU-hours."]}}